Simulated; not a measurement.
{"step": "Ni(Me-amd)* → Ni* + Me-amd*", "covered_by": "Si*, 18 in the cell, or 15.6 a nm²", "abbreviations": {"Me-amd": "N,N'-dimethylacetamidinate, C4H9N2"}, "face": "NiSi₂(111)", "about": "Part of a network of reactions for the thermal atomic layer deposition of NiSi2 on itself. The slab was cut from the crystal at rev-vdW-DF2's lattice (a = 5.437 Å), and is 10.9 Å thick, with its lowest 50% of atoms held and Si outermost. In rev-vdW-DF2 it had the lowest surface energy of 18 endings of 9 low-index faces that aren't polar, each in its smallest cell, at chemical potentials midway between those of the film's equilibria with its two neighbouring solids. In rev-vdW-DF2's tests of this slab with Cl, CO and an adatom, a finer k-mesh than the energies' moved an energy of adsorption by up to 0.02 eV (2.5%), a wider cell (where the site was the same) by 0.009 eV (1.1%), and more held layers by 0.01 eV (1.2%), where the percentages are of those energies' mean size.", "method": "Plane-wave PAW DFT in our DFT code. rev-vdW-DF2 made the structures and vibrations, from starts that learned potentials proposed, and r²SCAN+rVV10, optB88-vdW and RPBE are single points on those structures. optB88-vdW is close kin to rev-vdW-DF2, so their agreement shows little. RPBE has no dispersion, so it binds large fragments too weakly, to the slab and to each other. A star marks what is adsorbed. Energies are electronic, with no zero-point energy unless they say so. PET-MAD ran with D3 dispersion. The slab is Ni36Si72, with its lowest 54 atoms held, in a cell of 1.15 nm² by 32.5 Å, with a dipole correction. Its k-mesh is 2×2 shifted for structures and 3×3 shifted for energies, which are extrapolated from a Gaussian smearing of 0.2 eV. Each energy had a search for lower electronic states. rev-vdW-DF2's also tested for a magnet, and the other methods have spin only where it found one. In a bond or a structure the slab's atoms are marked (s) and the layer's (l), and z is from the slab's highest atom under the layer alone. Atoms count as bonded within 1.22 times the sum of their covalent radii plus 0.1 Å, and hollows of different stacking aren't told apart. Wavenumbers are with the slab held still, so by the reduced mass the stretch of a bond to one of its atoms is too low, by up to about half where that atom is much the lighter. The layer is held still too, so the stretch of a heavy atom's bond to one of its light atoms can be several times too low. The layer serves as the surface. Its atoms stay near their places in the lowest arrangement found in which all touch the slab, and none of the slab's moves by over about 1.8 Å. Each energy is taken against that layer alone. Whatever the equation names is added to the whole layer. Whether such a layer would form, or last at a process's temperature, isn't tested here. Each reactant and product is at its lowest found, in a cell of its own with the whole layer.", "the_layer_alone_in_rev-vdW-DF2": {"copies_by_their_bonds": {"Si to 1 Ni and 3 Si": 9, "Si to 1 Si": 9}, "contacts_of_bonding_length_between_copies": {"Si–Si": 27}}, "search": "The learned potential PET-MAD began 32 scans, and refined the lowest. DFT tried 2 of its lowest paths, and a lower one may exist. Moves between sites are taken to be faster than the step.", "known_errors": ["Against 15 barriers of small molecules on Ru, Rh, Ir and NiAl, derived from measurements (three are those of functionals that match molecular beams, one of them RPBE), the mean absolute error was 0.41 eV (46% of the mean size) in rev-vdW-DF2, 0.50 (55%) in r²SCAN+rVV10, 0.35 (39%) in optB88-vdW and 0.16 (18%) in RPBE. On average rev-vdW-DF2 put the 7 from the gas 0.56 eV (77%) too low, the 5 splittings on the surface 0.29 eV (31%) too low and the 3 recombinations 0.28 eV (22%) too high. In rev-vdW-DF2, 29 differences between them of over 0.2 eV (0.87 on average) were 58% off, and 86% had the right sign. So rev-vdW-DF2 missed our pass mark (0.2 eV and 25%, with differences under 50% off and 85% right in sign). RPBE met it. Trends between faces are barely tested. No measured case had a halogen, a precursor or a large ligand, or was on Mo or a silicide.", "In all 26 whole reactions that were checked against tabulated enthalpies (of metal halides, carbonyls and RuO₄), all four methods put the way from the gaseous precursor to the film too far uphill, by a mean 1.6 to 1.9 eV a molecule (47% to 57% of the mean size). Their spread doesn't show this error, and how it's shared among the steps is unknown.", "That check is of clean faces. Among spectators only two values were checked, water's binding among O on Ru and CO's barrier to burning among O on Rh (with 0.44 of a layer, against the measured 0.5), and the mean absolute error was 0.18 eV (20% of the mean size) in rev-vdW-DF2, 0.33 (37%) in r²SCAN+rVV10, 0.18 (21%) in optB88-vdW and 0.27 (30%) in RPBE. These are too few for a pass.", "A lower arrangement may exist. A fragment that is no step's reactant has seldom had such a start.", "Of 161 random states and tops on covered faces, a search twice as long from another seed found one lower by over 0.1 eV for 29 (18%), by 1.12 eV at most, and only a higher one for 25. It found one for 1 of the 2 that had none.", "In 14 random cases with no spin in the narrower cells, VASP's r²SCAN+rVV10 gave the saddles' heights over their two ends within 0.008 eV of this program's on average (1.0% of their mean size), and 0.04 eV at worst."], "outcome": "The top is a saddle that was converged on DFT's forces, with a negative curvature along its mode. DFT relaxations from its two sides gave the structures before and after it. Those could stop at 0.05 eV/Å, so either may be a shelf and no true minimum.", "top_above_the_reactants_eV": {"covered": {"rev-vdW-DF2": 0.64, "r²SCAN+rVV10": 0.74, "optB88-vdW": 0.64, "RPBE": 0.75, "range": "0.11 eV, 16% of their mean size (0.10 eV without RPBE)"}, "clean": {"rev-vdW-DF2": 1.28, "r²SCAN+rVV10": 1.33, "optB88-vdW": 1.25, "RPBE": 1.29}}, "top_above_the_products_eV": {"covered": {"rev-vdW-DF2": 0.74, "r²SCAN+rVV10": 0.79, "optB88-vdW": 0.69, "RPBE": 0.69, "range": "0.10 eV, 14% of their mean size (0.10 eV without RPBE)"}, "clean": {"rev-vdW-DF2": 0.87, "r²SCAN+rVV10": 0.93, "optB88-vdW": 0.84, "RPBE": 0.81}}, "reaction_energy_eV": {"covered": {"rev-vdW-DF2": -0.1, "r²SCAN+rVV10": -0.05, "optB88-vdW": -0.05, "RPBE": 0.06, "range": "0.16 eV, of values near zero (0.05 eV without RPBE)", "signs": "differ, but only by RPBE's"}, "clean": {"rev-vdW-DF2": 0.41, "r²SCAN+rVV10": 0.39, "optB88-vdW": 0.41, "RPBE": 0.49}}, "rise_of_the_top_from_the_clean_face_eV": {"rev-vdW-DF2": -0.3, "r²SCAN+rVV10": -0.27, "optB88-vdW": -0.39, "RPBE": -0.23, "range": "0.16 eV, 54% of their mean size (0.12 eV without RPBE)", "signs": "agree"}, "rates": {"about": "By transition-state theory, at kT/h over the highest in free energy of the top and the two sides, with no tunnelling, diffusion or count of equivalent paths. Where two fragments meet, a constant is per site, and is to be multiplied by both coverages. The adsorbate's atoms vibrate harmonically on a rigid slab, with imaginary modes and those under 50 cm⁻¹ raised to that, which understates the entropy of what is loosely bound. They leave out the layer's own vibrations and the entropy of its arrangements.", "°C": [200, 300, 400], "forward": {"rev-vdW-DF2_zero_point_change_to_the_top_eV": -0.03, "rev-vdW-DF2_prefactor_over_the_top_at_300_°C_per_s": "2.7e+12", "log10_rate_constant_per_s": {"rev-vdW-DF2": [6.0, 7.1, 7.9], "r²SCAN+rVV10": [4.9, 6.2, 7.2], "optB88-vdW": [5.9, 7.1, 7.9], "RPBE": [4.7, 6.1, 7.1], "range": [1.3, 1.0, 0.8], "range_without_RPBE": [1.1, 0.9, 0.7]}}, "backward": {"rev-vdW-DF2_zero_point_change_to_the_top_eV": -0.04, "rev-vdW-DF2_prefactor_over_the_top_at_300_°C_per_s": "1.5e+13", "log10_rate_constant_per_s": {"rev-vdW-DF2": [5.7, 7.0, 8.0], "r²SCAN+rVV10": [5.2, 6.6, 7.6], "optB88-vdW": [6.3, 7.5, 8.4], "RPBE": [6.3, 7.5, 8.4], "range": [1.1, 0.9, 0.8], "range_without_RPBE": [1.1, 0.9, 0.8]}}}, "in_rev-vdW-DF2": {"apart": {"Ni(Me-amd)*": "Ni to 6 Si; N to 1 Si", "Ni*": "Ni to 6 Si", "Me-amd*": "N to 1 Si (×2)"}, "along_the_path": {"before": {"eV_against_the_top_on_the_structures_mesh": -0.63, "parting_Ni1–N6_Å": 1.98, "bonded": "Ni to 6 Si; N to 1 Si"}, "top": {"eV_against_the_top_on_the_structures_mesh": 0.0, "parting_Ni1–N6_Å": 2.68, "bonded": "Ni to 6 Si; N to 1 Si"}, "after": {"eV_against_the_top_on_the_structures_mesh": -0.43, "parting_Ni1–N6_Å": 3.35, "bonded": "Ni to 6 Si; N to 1 Si (×2)"}}, "at_the_top": {"bonds_to_the_slab_Å": {"Ni1–Si(l)": [2.28, 2.33, 2.35, 2.38, 2.4, 2.48], "N12–Si(l)": [1.79]}, "own_bonds_Å": {"C2–N6": 1.45, "N6–C7": 1.31, "C7–C8": 1.5, "C7–N12": 1.36, "N12–C13": 1.46}, "bader_charge_e": -0.94, "bader_charges_e": {"Ni1": -0.22, "C2": 0.33, "N6": -1.15, "C7": 1.02, "C8": 0.02, "N12": -1.44, "C13": 0.34}, "work_function_eV": {"the_layer_alone": 4.77, "with_it": 3.45}, "wavenumbers_cm-1": "90i 39 64 72 99 130 155 160 162 173 188 192 265 271 328 382 530 548 609 815 955 1004 1035 1074 1096 1108 1130 1185 1341 1362 1385 1411 1417 1432 1438 1442 1450 1461 1532 2897 2916 2952 2954 2980 2982 3007 3021 3070", "structure_Å": "Ni1 0.00 0.00 2.81; C2 -1.32 2.25 5.33; H3 -0.72 2.86 4.64; H4 -0.72 2.10 6.24; H5 -2.22 2.84 5.58; N6 -1.65 0.99 4.67; C7 -2.23 0.03 5.35; C8 -2.63 0.16 6.79; H9 -1.90 -0.34 7.45; H10 -2.69 1.21 7.09; H11 -3.61 -0.31 6.97; N12 -2.48 -1.15 4.72; C13 -3.10 -2.27 5.42; H14 -2.57 -2.50 6.36; H15 -3.03 -3.17 4.79; H16 -4.16 -2.09 5.63; Si(l) -2.15 -1.23 2.95; Si(l) -2.04 1.00 2.22; Si(l) -0.15 -2.25 2.22; Si(l) 0.03 2.12 1.69; Si(l) 1.85 -1.00 1.69; Si(l) 1.97 1.15 2.91"}}, "doubts": ["Some of these results are doubtful; see the notes after them."], "notes_on_the_results": {"doubts": ["Ni(Me-amd)* moves an atom of the slab or the layer by 1.4 Å, so it doesn't simply lie on the face as that was cut.", "Me-amd* moves an atom of the slab or the layer by 1.17 Å, so it doesn't simply lie on the face as that was cut.", "The top moves an atom of the slab or the layer by 1.3 Å, so it doesn't simply lie on the face as that was cut."]}, "run_times": ["a search for a fragment's layers with the learned potential PET-MAD (129 atoms): 3,088 s on 16 vCPUs (AMD EPYC).", "anneals by molecular dynamics, and relaxations with a learned potential, and not DFT (126 atoms): 99 s on one shared H100.", "relaxations with a learned potential, and not DFT (126 atoms): 1 s on one shared H100.", "rev-vdW-DF2 relaxation of a slab in our DFT code, 2 runs (126 atoms): 89 to 210 s each on 16 vCPUs (AMD EPYC, Intel Xeon).", "rev-vdW-DF2 single point on a slab in our DFT code, with a search for lower electronic states, 4 runs (126 to 142 atoms): 61 to 553 s each on 16 vCPUs (AMD EPYC, Intel Xeon).", "a search for a fragment's poses with the learned potential PET-MAD (142 atoms): 2,680 s on 16 vCPUs (Intel Xeon).", "a search for a step's saddles with the learned potential PET-MAD (142 atoms): 3,289 s on 16 vCPUs (Intel Xeon).", "rev-vdW-DF2 search for a saddle and its ends in our DFT code, with the learned potential PET-MAD choosing the steps (142 atoms): 1,212 s on 16 vCPUs (AMD EPYC).", "r²SCAN+rVV10 single point on a slab in our DFT code, with a search for lower electronic states, 2 runs (126 to 142 atoms): 226 to 257 s each on 16 vCPUs (AMD EPYC).", "optB88-vdW single point on a slab in our DFT code, with a search for lower electronic states, 2 runs (126 to 142 atoms): 79 to 178 s each on 16 vCPUs (AMD EPYC, Intel Xeon).", "RPBE single point on a slab in our DFT code, with a search for lower electronic states, 2 runs (126 to 142 atoms): 45 to 226 s each on 16 vCPUs (AMD EPYC, Intel Xeon).", "rev-vdW-DF2 force constants of an adsorbate by finite differences in our DFT code, 3 runs (142 atoms): 623 to 1,496 s each on 16 vCPUs (AMD EPYC, Intel Xeon)."]}